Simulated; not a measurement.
{"formula": "Nb2O5", "space_group": "P1", "property": "point defect", "of": {"defect": "Hf on Nb's site", "site": ["Nb", "1a", 0.9405, 0.3532, 0.5325]}, "method": {"name": "r²SCAN supercell at one k-point, searched from several starting structures in PBEsol, relaxed in VASP, given its energies by single points in our DFT code, corrected for its size, and set against HSE06's band edges", "program": "VASP 6.6.1 for the supercells' structures, with our DFT code for their energies, our DFT code for the band edges and the permittivity, and pydefect 0.10.1 for the correction", "known_error": "Twenty-four acceptors' levels were 0.26 eV from measured ones on average, and mostly too deep; formation energies were 0.5 eV off for Schottky and Frenkel pairs, nearly all in halides, and a like calculation of neutral oxygen vacancies was 0.8 eV off. All those tests but the oxygen vacancies' had VASP's energies for the supercells, and not our DFT code's. The cells weren't relaxed again in our DFT code, which would usually change the energies only slightly."}, "notes": ["Where Hf has a partly filled d or f shell, its levels are less sure, since r²SCAN misplaces such a shell.", "Only the nearest neighbours are listed, so longer bonds may be left out. In such a compound of Nb, HSE06's gap may be too wide as well as too narrow, and the levels' depths err with it. The edges' error also passes into the formation energies of charged states, and of those with a shallow or localised carrier.", "Spin–orbit coupling is left out, though it is strong in the 5d shell of Hf, so any level or spin that involves that shell is less sure.", "The remaining notes are on the crystal's structure and ground state.", "The gap in r²SCAN is typically 20 to 30% too narrow, by our tests."], "caution": "Some of these results are doubtful; see the notes after them.", "values": {"host_band_gap_eV": 3.05, "stable_charges": [-1], "further_charges_may_be_stable": true, "transition_levels": [], "formation_energy_with_fermi_level_at_valence_band_top_eV": {"-1": 2.7}, "formation_energy_with_fermi_level_in_mid_gap_eV": 1.18, "growth_for_these_energies": {"favours_the_defect": "most", "chemical_potentials_from_elements_at_0_K_eV": {"Hf": -9.21, "Nb": -7.35}, "in_equilibrium_with": ["O₂ gas at 1000 K and 1 bar", "solid HfO₂ from the Materials Project"]}}, "structure": {"cell": {"a": 3.809, "b": 14.487, "c": 15.202, "alpha": 104.89, "beta": 97.24, "gamma": 97.51}, "sites": [["Nb", "1a", 0, 0, 0], ["Nb", "1a", 0.008, 0.8072, 0.262], ["Nb", "1a", 0.0754, 0.6235, 0.5349], ["Nb", "1a", 0.1689, 0.0757, 0.2613], ["Nb", "1a", 0.2097, 0.8895, 0.5351], ["Nb", "1a", 0.3432, 0.1587, 0.5313], ["Nb", "1a", 0.423, 0.1159, 0.7341], ["Nb", "1a", 0.5553, 0.3851, 0.7303], ["Nb", "1a", 0.6019, 0.1988, 0.0042], ["Nb", "1a", 0.688, 0.651, 0.7304], ["Nb", "1a", 0.7101, 0.4674, 0.0036], ["Nb", "1a", 0.768, 0.2745, 0.2655], ["Nb", "1a", 0.8255, 0.9214, 0.733], ["Nb", "1a", 0.8357, 0.7285, -0.0005], ["Nb", "1a", 0.928, 0.5461, 0.266], ["Nb", "1a", 0.9405, 0.3532, 0.5325], ["O", "1a", 0.0117, 0.481, 0.5476], ["O", "1a", 0.0267, 0.3696, 0.6881], ["O", "1a", 0.0755, 0.1592, 0.9925], ["O", "1a", 0.0913, 0.0523, 0.1314], ["O", "1a", 0.1092, 0.9524, 0.2643], ["O", "1a", 0.1387, 0.871, 0.4155], ["O", "1a", 0.1511, 0.7612, 0.5462], ["O", "1a", 0.1703, 0.6519, 0.6942], ["O", "1a", 0.2131, 0.4517, 0.9858], ["O", "1a", 0.2555, 0.2392, 0.2746], ["O", "1a", 0.2619, 0.1178, 0.4089], ["O", "1a", 0.3082, 0.0476, 0.5731], ["O", "1a", 0.3274, 0.9517, 0.7067], ["O", "1a", 0.3563, 0.7397, 0.9881], ["O", "1a", 0.4061, 0.5345, 0.2771], ["O", "1a", 0.4386, 0.3228, 0.5587], ["O", "1a", 0.4579, 0.227, 0.6925], ["O", "1a", 0.5049, 0.1567, 0.8565], ["O", "1a", 0.5127, 0.0353, 0.9908], ["O", "1a", 0.5456, 0.8228, 0.2799], ["O", "1a", 0.5936, 0.6226, 0.571], ["O", "1a", 0.614, 0.5133, 0.7192], ["O", "1a", 0.6228, 0.4037, 0.85], ["O", "1a", 0.6622, 0.3221, 1.0011], ["O", "1a", 0.677, 0.2222, 0.134], ["O", "1a", 0.6936, 0.1153, 0.273], ["O", "1a", 0.7388, 0.905, 0.5773], ["O", "1a", 0.7534, 0.7935, 0.7177], ["O", "1a", 0.7692, 0.695, 0.8523], ["O", "1a", 0.7851, 0.5934, 0.9846], ["O", "1a", 0.8139, 0.5069, 0.1333], ["O", "1a", 0.8325, 0.3995, 0.2702], ["O", "1a", 0.8555, 0.3051, 0.4093], ["O", "1a", 0.869, 0.1975, 0.5442], ["O", "1a", 0.8972, 0.0771, 0.7213], ["O", "1a", 0.9118, 0.9694, 0.8561], ["O", "1a", 0.9329, 0.8749, 0.9952], ["O", "1a", 0.9397, 0.7677, 0.1322], ["O", "1a", 0.9814, 0.6812, 0.2809], ["O", "1a", 0.9927, 0.5796, 0.4129]], "relaxed_in": "r²SCAN", "starting_structure": "a calculated one from the Materials Project"}, "ground_state": {"method": "r²SCAN", "program": "our DFT code", "energy_above_hull_meV_per_atom": 0, "magnetic_order": "none"}, "notes_on_the_results": {"notes": ["Charges from +1 to −1 were calculated, in a supercell of 168 atoms whose images lie 11.4 Å apart. There, at one mean-value k-point, away from Γ, VASP relaxed twelve defect structures with PBEsol, and then, with r²SCAN, the best at each charge that the defect held. A relaxation stops, often at its first step in the second functional, once it is predicted to gain under 4 meV more in the first or 8 meV in the second, and that gain is counted. One that runs out of steps may have up to 50 meV left. The size correction (after Kumagai and Oba) uses a static permittivity of 25 to 42 by axis. Of three sites it is on the one that is lowest at a charge of −1, by 0.24 and 0.52 eV in PBEsol. Its other charges were started only there, and on another site its levels may differ. Of the 16 sites that Nb has, only three were calculated.", "Aligned by the mean electrostatic potential, HSE06's valence-band top lies 0.64 eV below r²SCAN's, and its conduction-band bottom 0.26 eV above r²SCAN's, whose gap is 2.15 eV with the supercell's settings. Unless it is said below, a deep level stays put while those edges move, so its depth changes by that edge's shift.", "The formation energies and levels are from single points in our DFT code with r²SCAN, at the same k-point, on the structures that VASP relaxed: the perfect cell's and the defect's at charges of +1 and −1, and also as the trapped hole distorts it. The elements' energies are our DFT code's too, as the chemical potentials are. The structures, the spins, the orbitals that decide which states count and the relaxation that follows a capture are VASP's. So are r²SCAN's own gap and band edges above, and the energy by which the perfect crystal traps a carrier, which therefore compares only roughly with the energies here.", "It isn't known whether the defect can turn positive.", "At a charge of −1, it has 6 O at 1.89 to 2.27 Å, where Nb had 6 O at 1.79 to 2.29 Å. At a charge of 0 the defect has the localised hole. 61% of its orbital is on one O, with 28% in all on four more O nearby. The first O's 2 bonds to Nb, of 1.90 to 1.93 Å, lengthen by 0.12 Å. Farther out, six O at 2.80 to 3.81 Å move most, by 0.24 to 0.28 Å.", "At a charge of +1 it or the atoms near it can rearrange, but the best such structure that was found misses being stable by 0.17 eV where it comes nearest: it has 6 O at 1.98 to 2.07 Å, where Nb had 4 O at 1.79 to 2.02 Å, and lies 0.3 Å off the site, and one O atom has moved 0.9 Å off its site, and two O have formed a bond of 1.53 Å.", "The following capture's numbers are only for information, and aren't settled, since the energy of one of its two charges isn't. At a charge of 0 the defect can capture an electron from the conduction-band bottom, which frees 2.50 eV. The atoms then move, by 3.8 amu^½ Å in mass-weighted distance, and give 1.16 eV to phonons, so the emission peaks at 1.34 eV. Of that relaxation, 0.22 eV is the correction for the cell's size, mostly for the ions' polarisation beyond it. The motion and its forces are only those within the cell. By the forces that set off that motion, the phonons' mean energy is 63 meV, and so the Huang–Rhys factor is 18. That makes the band 0.64 eV wide at half its height in the cold, and 0.70 eV at 300 K. The two states' parabolas cross 0.39 eV up, which is the classical barrier to capture without light. Any error in HSE06's gap passes into these energies.", "A hole traps itself beside it by 0.78 eV, and in the perfect crystal by 0.73 eV, both by VASP, so the defect hardly binds it, and the energy and levels at a charge of 0 aren't counted.", "These numbers aren't settled, and are only for information. With the Fermi level at the valence-band top, the formation energy came out at 2.32 eV at a charge of +1 and 2.16 eV at 0. A localised carrier's energy is from an orbital of the distorted cell without it, and moves with its band edge from r²SCAN to HSE06. Counted from the valence-band top, the runs put the level (0/−1) at 0.55 eV.", "O₂ is taken as no richer than at 1000 K and 1 bar, and all else is at 0 K. With the Fermi level less than 0.35 eV below the conduction-band bottom its energy is below zero, so it would form until it had pushed the Fermi level back.", "Another form of this crystal is 4 meV per atom lower, so this one may be unstable to a distortion that this supercell can't hold."]}, "run_times": {"this_property": ["Our DFT code, r²SCAN single point, 2 runs (56 atoms): 33 s (16 k-points) and 87 s (56 k-points) on 16 vCPUs (Intel Xeon).", "Our DFT code, HSE06 single point with band energies (56 atoms, 10 k-points, bands at 3 k-points): 11 min on 32 vCPUs (Intel Xeon).", "Our DFT code, r²SCAN single point with band energies (56 atoms, 24 k-points, bands at 4 k-points): 13 s on 16 vCPUs (AMD EPYC).", "Our DFT code, r²SCAN DFPT Γ-point phonons, permittivity and Born charges with their ground state (56 atoms, 24 k-points, further k-points of its own for the field's response): 20 min on 16 vCPUs (AMD EPYC).", "pydefect, finite-size charge corrections, 18 runs: 2 to 8 s each on 4 vCPUs, summing to 67 s.", "Our DFT code, r²SCAN single point, 4 runs (168 atoms, 1 k-point): from 2.0 min to 4.3 min (charged cell) on 4 vCPUs (Intel Xeon), summing to 13 min.", "Our DFT code, r²SCAN single point with band energies (56 atoms, 24 k-points, bands at 13 k-points): 4.7 min on 4 vCPUs (Intel Xeon).", "Its runs, timed or not, include those on the perfect crystal, and any on an element, but not those behind its hull of competing phases."]}}